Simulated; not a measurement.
{"formula": "BaSO4", "space_group": "Pnma", "property": "orbital make-up of the electronic states", "method": {"name": "r²SCAN, with Löwdin's projections of the states", "program": "our DFT code", "known_error": "In our tests on 61 crystals, our DFT code and VASP agreed within 0.05 eV on a centre and 1 point on a share nine times in ten, but another choice of orbitals often changes a share by 10 to 60% of itself, and typically moves a centre by 0.1 eV, or by 0.3 for an early metal's d and 0.7 for a metal's p."}, "notes": ["Our DFT code projects the states on free atoms' orbitals, made orthogonal by Löwdin's method, and our own script averages over energy, so counts and shares are approximate.", "A shell's centre is the mean energy of the middle 80% of its filled states, over all its element's atoms, and its marks are the means around their 10% and 90% points. Its count includes its share of the bonds, so a formally empty shell has one too.", "What a shell has below the lowest energy that is counted, as in the 2s bands of N, O and F, is left out, so its count can be short.", "Energies are from the valence-band top, and states are counted down to −12 eV, or −17 for Ba 5p. A shell may have gaps between its marks, so its centre is a mean and needn't be a level. Weight in a distant band can pull a mark far out, and the centre too.", "The shares of the highest filled and the lowest empty state are means over any states that are degenerate with them. Those within 0.3 eV can differ, since a flatter band nearby can outweigh that state.", "The empty d shell of Ba is projected on for the shares, and not for the counts.", "The d shell of Ba is wide enough to take in part of the neighbours' states, so its weight in the filled states can be too high.", "These states are calculated without spin–orbit coupling, which would split Ba 5p.", "The remaining notes are on the crystal's structure and ground state.", "The gap in r²SCAN is typically 20 to 30% too narrow, by our tests."], "caution": "Some of these results are doubtful; see the notes after them.", "structure": {"cell": {"a": 8.906, "b": 5.453, "c": 7.176}, "sites": [["Ba", "4c", 0.1846, 0.25, 0.1577], ["S", "4c", 0.0635, 0.25, 0.6906], ["O", "4c", 0.1852, 0.25, 0.5503], ["O", "4c", 0.4136, 0.25, 0.8942], ["O", "8d", 0.0807, 0.029, 0.8115]], "relaxed_in": "r²SCAN", "starting_structure": "a measured one from the Crystallography Open Database"}, "values": {"filled_shells": {"Ba 5p": {"electrons_per_atom": 6.0, "centre_eV": -9.97, "lower_mark_eV": -10.3, "upper_mark_eV": -8.3}, "S 3p": {"electrons_per_atom": 1.2, "centre_eV": -5.71, "lower_mark_eV": -6.0, "upper_mark_eV": -4.4}, "O 2p": {"electrons_per_atom": 5.0, "centre_eV": -2.5, "lower_mark_eV": -6.3, "upper_mark_eV": -0.2}}, "shares_within_0.3_eV_of_the_valence_band_top_percent": {"O 2p": 98, "Ba 5d": 1, "the rest": 1}, "shares_within_0.3_eV_of_the_conduction_band_bottom_percent": {"Ba 5d": 18, "O 2p": 4, "S 3p": 2, "the rest": 77}, "shares_of_the_highest_filled_state_percent": {"O 2p": 99, "the rest": 1}, "shares_of_the_lowest_empty_state_percent": {"Ba 5d": 5, "O 2p": 3, "S 3p": 1, "the rest": 91}}, "ground_state": {"method": "r²SCAN", "program": "our DFT code", "energy_above_hull_meV_per_atom": 0, "magnetic_order": "none"}, "notes_on_the_results": {"notes": ["The highest energy at which Ba 5p holds most of the states is −9.77 eV, and the next band begins 1.05 eV above that.", "The rest of the states lies in shells that aren't named, such as most elements' outer s, or in no orbital, as between the atoms. At the conduction-band bottom it is so large that the named shells are a poor description. Most metals' empty p shells aren't projected on, so their neighbours' counts and shares take in part of that weight.", "The remaining notes are on the crystal's structure and ground state.", "Learned potentials relaxed some other structures of this formula and put them higher, and DFT didn't calculate them, so one may still be lower."]}, "run_times": {"this_property": ["Our DFT code, r²SCAN single point with density of states, 2 runs (24 atoms, 60 k-points, 560-point k-mesh for the density of states): 36 to 45 s each on 16 vCPUs (Intel Xeon).", "Of these, the runs added for the analysis of the shells used 12 vCPU-minutes.", "Of these, the runs added for the analysis of the band edges used 9.6 vCPU-minutes."]}}